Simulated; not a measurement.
{"formula": "NaLiPo", "space_group": "P4/nmm", "property": "spin–orbit splittings at the band edges", "method": {"name": "r²SCAN with spin–orbit coupling", "program": "dft", "known_error": "In our tests on 11 semiconductors with no atom heavier than tellurium, r²SCAN's split-off energies were typically 5% under the measured ones (in Carrier and Wei, arXiv:cond-mat/0403409), while its gaps are usually too narrow, and its spin splittings have had only one test against measurement (Sakano et al., arXiv:1205.3005)."}, "notes": ["The bands, and so the gap, were made self-consistent with spin–orbit coupling, with no atom moved.", "The crystal has an inversion, which with time reversal keeps every level twofold, so no band's spins are split.", "The remaining notes are on the crystal's structure and ground state.", "Nearly all the compounds of Po from which the hull is built are copies of like elements' compounds, so a missing competing phase is likelier than usual.", "Without spin–orbit coupling, the gap in r²SCAN+rVV10 of a compound of Pb, Bi or Po can be far wider than the real one, as it is in PbTe and Bi₂Te₃.", "With spin–orbit coupling a gap in r²SCAN+rVV10 is usually too narrow, so it needn't be nearer the real one than the gap without."], "values": {"r²SCAN_gap_without_the_coupling_eV": 1.93, "r²SCAN_gap_with_the_coupling_eV": 1.22, "valence_top_at": "Γ", "conduction_bottom_at": "Γ", "valence_spin_splitting_meV": 0, "valence_spin_splitting_coefficient_α_eV_Å": 0, "conduction_spin_splitting_meV": 0, "conduction_spin_splitting_coefficient_α_eV_Å": 0}, "structure": {"origin_choice": 2, "cell": {"a": 4.615, "c": 7.499}, "sites": [["Na", "2c", 0.25, 0.25, 0.3431], ["Li", "2a", 0.75, 0.25, 0], ["Po", "2c", 0.25, 0.25, 0.7699]], "relaxed_in": "r²SCAN+rVV10", "starting_structure": "a guess, made by putting other elements into another crystal's structure, with its cell estimated from like compounds, by learned potentials and a fit to DFT's volumes"}, "ground_state": {"method": "r²SCAN+rVV10", "program": "dft", "energy_above_hull_meV_per_atom": 0, "magnetic_order": "none"}, "notes_on_the_results": {"notes": ["Without the coupling, neither edge is a threefold level that lies clear of the other bands, so no split-off energy is given."]}, "run_times": {"this_property": ["r²SCAN single point, 2 runs (6 atoms): 5 s (75 k-points) and 11 s (256 k-points) on 4 vCPUs (Intel Xeon).", "r²SCAN single point with band energies, 2 runs (6 atoms, 75 k-points): 8 s (bands at 25 k-points) and 17 s (bands at 63 k-points) on 4 vCPUs (Intel Xeon).", "r²SCAN+SOC single point with band energies (6 atoms, 75 k-points, with a search for the band edges over many further k-points): 40 s on 16 vCPUs (Intel Xeon).", "Together these used 13 vCPU-minutes."]}}